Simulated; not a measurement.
{"formula": "K5TlCl6", "space_group": "C2/m", "property": "refractive index and optical absorption", "method": {"name": "r²SCAN with spin–orbit coupling, by independent particles, with the shift that would give HSE06's gap without the coupling, and without excitons, local fields or phonons", "program": "dft", "known_error": "In our tests it missed 15 measured gaps of compounds of Tl, Pb or Bi by 0.4 eV on average, mostly too low, and eight refractive indices were 4% too high."}, "notes": ["Each transition is smeared by 0.1 eV, which limits how well an onset is placed.", "In our tests on five halides of Tl or Pb, HSE06's gap with the coupling was 0.4 to 1.0 eV narrower than the measured one.", "The remaining notes are on the crystal's structure and ground state.", "Without spin–orbit coupling, the gap in r²SCAN+rVV10 of a halide of Tl or Pb is typically about 10% too narrow.", "With spin–orbit coupling a gap in r²SCAN+rVV10 is usually too narrow, so it needn't be nearer the real one than the gap without."], "values": {"refractive_index_at_long_wavelengths": 1.65, "electronic_permittivity": 2.72, "refractive_index_at_589_nm": 1.68, "birefringence_at_long_wavelengths": 0.0, "birefringence_at_589_nm": 0.001, "abbe_number": 32, "onset_of_direct_absorption_at_1_per_μm_eV": 5.1, "onset_above_band_gap_eV": 0.0, "onset_of_direct_absorption_at_10_per_μm_eV": 5.13, "direct_absorption_at_589_nm_per_μm": 0, "efficiency_of_an_ideal_solar_cell_0.5_μm_thick_by_direct_absorption_percent": 0.0}, "structure": {"cell": {"a": 7.668, "b": 13.274, "c": 7.662, "beta": 109.49}, "sites": [["K", "2a", 0, 0, 0], ["K", "4g", 0, 0.3357, 0], ["K", "4h", 0, 0.1672, 0.5], ["Tl", "2d", 0, 0.5, 0.5], ["Cl", "4i", 0.2449, 0, 0.7522], ["Cl", "8j", 0.2458, 0.1695, 0.2463]], "relaxed_in": "r²SCAN+rVV10", "starting_structure": "a calculated one from the Alexandria database"}, "ground_state": {"method": "r²SCAN+rVV10", "program": "dft", "energy_above_hull_meV_per_atom": 6, "magnetic_order": "none"}, "notes_on_the_results": {"notes": ["Every transition is moved up by 0.54 eV, which without the coupling would make the least direct gap 5.51 eV, as in HSE06. The coupling narrows r²SCAN's least direct gap by 0.41 eV, to 4.57 eV, which the shift makes 5.10 eV. It narrows r²SCAN's band gap by 0.41 eV, and the same change turns the 5.51 eV in HSE06 into 5.10 eV.", "All polarisations reach 1 per μm together, at 5.10 eV.", "Up to 12 eV, the mean ε₂, smoothed by 0.1 eV, has peaks of 2.2 at 5.3 eV, 4.1 at 6.4 eV, 3.1 at 7.4 eV and 3.1 at 9.3 eV.", "Without the coupling, by the same functional and shift, absorption would reach 1 per μm at 5.52 eV, which is 0.01 eV above its band gap of 5.51 eV; the spread between polarisations would be 0.13 eV; the index at 589 nm would be 1.67; the Abbe number would be 34.3; a film's efficiency would be 0.0%."]}, "run_times": {"this_property": ["r²SCAN single point, 2 runs (12 atoms): 9 s (3×3×3 k-mesh) and 22 s (5×5×5 k-mesh) on 4 vCPUs (Intel Xeon).", "r²SCAN single point with band energies (12 atoms, 3×3×3 k-mesh, bands at 72 k-points): 12 s on 16 vCPUs (Intel Xeon).", "r²SCAN single point with band energies (12 atoms, 3×3×3 k-mesh, bands at 37 k-points): 17 s on 4 vCPUs (Intel Xeon).", "HSE06 single point with band energies (12 atoms, 20 k-points, bands at 5 k-points): 18 s on 16 vCPUs (Intel Xeon).", "r²SCAN+SOC single point with band energies (12 atoms, 3×3×3 k-mesh, with a search for the band edges over many further k-points): 19 s on 16 vCPUs (Intel Xeon).", "r²SCAN+SOC single point with independent-particle optics (12 atoms, 36 k-points, 972-point k-mesh for the optics, 230 bands): 7.0 min on 16 vCPUs (Intel Xeon).", "r²SCAN single point with independent-particle optics (12 atoms, 36 k-points, 972-point k-mesh for the optics, 115 bands): 52 s on 16 vCPUs (Intel Xeon).", "r²SCAN single point with independent-particle optics (12 atoms, 60 k-points, 115 bands, k·p interpolation between the k-points): 63 s on 4 vCPUs (Intel Xeon).", "Together these used 2.4 vCPU-hours."]}}